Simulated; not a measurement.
{"material": "amorphous SiO₂/largely crystalline HfO₂ with an oxide layer of 50% Mg and 50% W, at 3.6×10¹⁴ cations/cm²", "family": "thinner and thicker dipole layers between amorphous silica and largely crystalline hafnia", "design": {"dopant": "Mg", "codopant": "W", "share": 50, "cations": 4}, "added_cations_1e14_per_cm2": {"Mg": 1.81, "W": 1.81}, "method": "Learned potentials made this structure. NEP89 quenched the two films, and PET-MAD relaxed them, and then, with every mass set to 25 u, melted the middle of the stack at 5000 K, held it at 3200 K for 4.5 ps, cooled it to 1400 K in 9 ps and then to 100 K, and relaxed it. r²SCAN at 500 eV (PAW, Γ point, dipole correction) then relaxed it for up to 12 steps, towards 0.12 eV/Å. Atoms tagged 0 stayed where the potentials put them, and those tagged 2 moved as one body. The undoped stacks' and crystalline oxides' values were calculated beforehand in the DFT code, with the same PAW files. A threshold shift is the vacuum step of a blank, which is the same stack with a layer of HfO₂, less this stack's. The blank's layer has as many cations as this one. What HSE06 adds to the blank is taken from a blank with eight. No cell was tested for whether bonds still join the silica to the hafnia.", "check_against_measurements": "At this dose the method failed its check. With La, Al and Y, mean shifts from the blank were 0.165 V off, where predicting no shift gives 0.166, though the three came out in the measured order. From the stack with no layer, which wasn't the check's zero, they were 0.05 V off. The measured values were interpolated or scaled from other doses, and the other elements and quantities are unchecked at this one. Measured with Mg alone, in other stacks: −0.2 V (Ritzenthaler et al., ICICDT 2015) and −0.5 V (Sato et al., VLSI Symposium 2008), both at unknown doses. No measured shift was compared for W.", "limits": "There is no silicon channel, gate metal or fixed charge, and the layer was put at the interface by hand. The potentials have no explicit long-range electrostatics. PET-MAD's energies favour large dipoles more than r²SCAN's do, so it probably exaggerates differences between layers. The slab's free faces can set its gap. The melt's height is fixed by an assumed volume for each oxide, which the added thickness mostly repeats.", "note": "This is one small glass. Its step scatters from glass to glass by 0.6 to 1.2 V, depending on the layer, so only the mean of many is a prediction. A state's shares are as the DFT code divides it among the atoms, and another division would give other shares.", "zero_of_the_shifts": "The blank only adds HfO₂ to HfO₂, which should shift nothing, yet its vacuum step lies 0.21 ± 0.05 V from that of the stack with no layer, for an unknown cause. So the zero of these shifts is unsure by about that much, and those from the blank were mostly more negative than the measured ones.", "threshold_shift_of_all_cells_V": {"mean": -0.209, "standard_error": 0.069, "cells": 128, "mean_from_the_stack_with_no_layer": 0.004}, "r2SCAN": {"vacuum_step_hafnia_less_silica_eV": -0.994, "slab_gap_eV": 2.759, "highest_filled_state_shares": {"Si": 0.0, "O": 0.95, "Hf": 0.05, "W": 0.0, "Mg": 0.0}, "lowest_empty_state_shares": {"Si": 0.01, "O": 0.39, "Hf": 0.03, "W": 0.56, "Mg": 0.01}, "threshold_shift_V": -0.073, "largest_force_left_eV_per_angstrom": 0.114, "dopants": {"Mg": {"effective_coordination_number": 4.21, "oxygen_bond_angstrom": 1.974, "share_of_its_oxygens_on_Si": 0.33, "share_of_its_oxygens_on_Hf": 0.78}, "W": {"effective_coordination_number": 4.46, "oxygen_bond_angstrom": 1.825, "share_of_its_oxygens_on_Si": 0.2, "share_of_its_oxygens_on_Hf": 0.9}}, "Si_O_Si_bridges": 40, "oxygens_on_one_Si": 16, "O_O_bonds": 0}, "structure_from_the_learned_potentials": {"cell_angstrom": [10.5, 10.5, 28.0], "elements": "Si Si Si O O Si O Si O O O O O Si O Si O Si O O O Si O O Si O O O O O Si Si Si O Si Si O Si O O O O Si O Si O O O O O Si Si O O O Si Si O O O Si O O Si O O O O O O O O Hf O O O Hf O O O O O O O O O O O Hf Hf O O O O Hf O Hf Hf Hf Hf Hf O O O O Hf O Hf O Hf Hf O O O O Hf O O Hf O Hf Hf Hf O O Hf Hf O Hf Hf O O O O Hf O O O O O O O O O O O O W O O Mg O Mg O W O", "tags": "100000100111101010100010000011111100110000011010001111111110111101101000122212212212222111111221112121211212122211211122211221112212212111221221111111111111", "positions_angstrom": [[7.707, 5.569, 16.008], [4.351, 6.326, 8.877], [2.448, 8.462, 8.028], [2.838, 4.144, 6.188], [7.627, 9.33, 5.33], [5.653, 1.527, 7.778], [5.216, 0.654, 9.074], [7.677, 0.293, 6.025], [6.146, 0.677, 6.458], [2.676, 5.583, 12.66], [9.24, 6.096, 12.212], [3.89, 6.081, 10.39], [4.762, 7.283, 12.41], [7.079, 5.138, 6.13], [6.108, 9.587, 11.92], [1.261, 4.443, 6.438], [9.335, 4.454, 9.916], [0.442, 7.311, 6.379], [3.848, 9.449, 10.908], [1.574, 8.473, 6.645], [0.241, 3.421, 5.637], [9.214, 2.897, 5.953], [8.994, 8.292, 14.159], [8.537, 1.519, 5.294], [8.112, 7.9, 5.96], [5.745, 7.101, 8.719], [7.882, 7.853, 7.581], [10.353, 6.924, 7.83], [1.137, 3.984, 10.774], [0.31, 0.509, 11.496], [0.061, 7.715, 9.326], [9.469, 10.387, 10.73], [8.447, 5.308, 10.998], [0.47, 6.357, 10.12], [7.291, 6.694, 8.57], [4.309, 4.074, 6.867], [6.258, 1.884, 11.99], [4.672, 8.906, 12.204], [3.362, 9.729, 8.376], [4.557, 2.524, 7.179], [8.149, 4.062, 5.569], [8.451, 0.153, 7.443], [8.473, 1.536, 8.311], [9.602, 8.862, 10.097], [3.809, 0.067, 9.678], [7.405, 5.312, 7.722], [1.402, 8.566, 9.246], [3.285, 7.091, 7.942], [7.002, 2.208, 8.381], [9.685, 7.836, 5.526], [3.683, 0.229, 17.704], [9.2, 6.735, 13.768], [7.866, 6.521, 10.064], [7.957, 5.907, 14.449], [0.209, 6.162, 14.166], [6.862, 0.406, 12.454], [6.313, 3.47, 12.538], [9.241, 1.085, 9.657], [2.858, 1.261, 10.007], [4.376, 4.826, 8.301], [4.11, 5.829, 11.979], [7.458, 4.243, 11.671], [0.686, 6.213, 17.008], [0.402, 4.804, 9.569], [0.984, 4.418, 8.058], [5.035, 4.489, 12.312], [9.922, 3.478, 13.673], [9.368, 2.627, 7.551], [8.343, 0.091, 11.852], [7.318, 6.586, 5.396], [1.026, 5.926, 5.8], [5.529, 4.662, 5.941], [9.362, 2.746, 15.416], [3.877, 6.354, 20.883], [6.364, 1.108, 22.643], [3.877, 9.854, 20.885], [4.529, 4.29, 17.079], [6.406, 6.355, 20.686], [1.159, 6.35, 20.707], [5.339, 4.646, 18.986], [6.363, 4.606, 22.64], [3.564, 1.101, 22.703], [7.986, 1.418, 15.987], [8.804, 8.102, 22.706], [1.118, 4.601, 22.663], [6.364, 8.111, 22.636], [9.133, 2.848, 20.891], [10.487, 1.138, 19.057], [6.83, 9.739, 18.637], [2.896, 9.671, 15.077], [5.351, 8.107, 18.988], [0.026, 4.543, 19.039], [2.394, 1.093, 18.229], [6.406, 9.862, 20.682], [2.415, 6.352, 22.286], [7.08, 9.433, 16.682], [9.634, 6.386, 18.516], [8.52, 9.869, 15.46], [10.251, 1.099, 21.186], [0.982, 4.49, 12.921], [7.656, 9.853, 22.271], [0.066, 8.147, 19.02], [1.16, 9.853, 20.705], [2.104, 7.811, 15.092], [10.11, 9.857, 16.712], [2.415, 2.85, 22.286], [6.861, 0.336, 14.084], [10.248, 4.599, 21.189], [7.99, 4.997, 18.915], [7.656, 6.352, 22.273], [2.415, 9.852, 22.287], [9.133, 9.85, 20.889], [6.629, 3.199, 14.113], [1.534, 9.657, 13.375], [6.408, 2.851, 20.683], [7.223, 3.064, 18.788], [4.321, 0.429, 16.162], [7.598, 1.128, 18.865], [7.656, 2.849, 22.272], [3.564, 8.102, 22.702], [4.995, 4.604, 21.167], [5.97, 1.804, 15.437], [6.533, 6.527, 18.61], [1.161, 2.846, 20.704], [3.879, 2.853, 20.887], [0.773, 9.928, 18.302], [1.101, 2.855, 18.552], [1.784, 4.406, 14.854], [4.994, 8.106, 21.165], [4.996, 1.104, 21.166], [7.942, 7.917, 18.993], [1.12, 8.103, 22.663], [8.802, 4.599, 22.704], [8.327, 4.115, 16.367], [10.249, 8.102, 21.188], [6.015, 2.788, 17.256], [0.42, 2.663, 16.623], [3.388, 5.896, 16.357], [1.12, 1.103, 22.663], [8.806, 1.098, 22.705], [1.951, 1.001, 14.944], [9.134, 6.351, 20.894], [3.562, 4.603, 22.701], [6.177, 5.682, 16.618], [1.662, 2.361, 12.745], [4.293, 3.055, 15.49], [8.515, 6.664, 16.879], [0.878, 0.79, 13.372], [9.818, 0.794, 14.247], [2.753, 3.626, 17.696], [1.436, 2.072, 10.74], [2.69, 9.421, 17.28], [2.35, 2.746, 15.802], [4.942, 0.349, 18.699], [1.768, 6.134, 15.633], [4.177, 9.486, 13.645]]}, "structure_after_r2SCAN": {"cell_angstrom": [10.5, 10.5, 28.0], "elements": "Si Si Si O O Si O Si O O O O O Si O Si O Si O O O Si O O Si O O O O O Si Si Si O Si Si O Si O O O O Si O Si O O O O O Si Si O O O Si Si O O O Si O O Si O O O O O O O O Hf O O O Hf O O O O O O O O O O O Hf Hf O O O O Hf O Hf Hf Hf Hf Hf O O O O Hf O Hf O Hf Hf O O O O Hf O O Hf O Hf Hf Hf O O Hf Hf O Hf Hf O O O O Hf O O O O O O O O O O O O W O O Mg O Mg O W O", "tags": "100000100111101010100010000011111100110000011010001111111110111101101000122212212212222111111221112121211212122211211122211221112212212111221221111111111111", "positions_angstrom": [[7.932, 5.376, 15.83], [4.351, 6.326, 8.877], [2.448, 8.462, 8.028], [2.838, 4.144, 6.188], [7.627, 9.33, 5.33], [5.653, 1.527, 7.778], [5.295, 0.569, 9.026], [7.677, 0.293, 6.025], [6.146, 0.677, 6.458], [2.824, 5.558, 12.726], [9.362, 5.976, 12.09], [3.852, 6.04, 10.373], [5.058, 7.084, 12.293], [7.079, 5.138, 6.13], [6.336, 9.448, 11.728], [1.261, 4.443, 6.438], [9.394, 4.399, 9.845], [0.442, 7.311, 6.379], [4.063, 9.189, 10.79], [1.574, 8.473, 6.645], [0.241, 3.421, 5.637], [9.214, 2.897, 5.953], [9.193, 8.177, 13.963], [8.537, 1.519, 5.294], [8.112, 7.9, 5.96], [5.745, 7.101, 8.719], [7.882, 7.853, 7.581], [10.353, 6.924, 7.83], [1.242, 3.94, 10.69], [0.473, 0.407, 11.336], [0.086, 7.684, 9.32], [9.569, 10.357, 10.657], [8.493, 5.23, 10.92], [0.522, 6.33, 10.102], [7.291, 6.694, 8.57], [4.309, 4.074, 6.867], [6.341, 1.748, 11.832], [4.942, 8.701, 12.071], [3.362, 9.729, 8.376], [4.557, 2.524, 7.179], [8.149, 4.062, 5.569], [8.451, 0.153, 7.443], [8.473, 1.536, 8.311], [9.607, 8.825, 10.036], [3.949, -0.069, 9.701], [7.405, 5.312, 7.722], [1.422, 8.544, 9.256], [3.285, 7.091, 7.942], [7.002, 2.208, 8.381], [9.685, 7.836, 5.526], [3.987, 0.039, 17.514], [9.373, 6.616, 13.626], [7.9, 6.477, 10.041], [8.13, 5.787, 14.291], [0.374, 6.044, 14.018], [6.988, 0.299, 12.325], [6.381, 3.331, 12.388], [9.287, 1.079, 9.623], [3.071, 1.103, 10.238], [4.376, 4.826, 8.301], [4.219, 5.712, 11.927], [7.498, 4.158, 11.543], [0.98, 6.052, 16.802], [0.446, 4.788, 9.551], [0.984, 4.418, 8.058], [5.07, 4.309, 12.153], [10.041, 3.385, 13.491], [9.368, 2.627, 7.551], [8.515, 0.08, 11.832], [7.318, 6.586, 5.396], [1.026, 5.926, 5.8], [5.529, 4.662, 5.941], [9.617, 2.564, 15.23], [4.209, 6.152, 20.674], [6.696, 0.905, 22.433], [4.209, 9.651, 20.676], [4.782, 4.114, 16.91], [6.739, 6.152, 20.476], [1.492, 6.148, 20.497], [5.613, 4.479, 18.795], [6.696, 4.403, 22.43], [3.897, 0.898, 22.494], [8.24, 1.24, 15.77], [9.136, 7.899, 22.496], [1.451, 4.398, 22.453], [6.696, 7.908, 22.426], [9.466, 2.645, 20.682], [10.804, 0.918, 18.857], [7.16, 9.532, 18.443], [3.162, 9.5, 14.892], [5.667, 7.908, 18.784], [0.323, 4.338, 18.834], [2.711, 0.912, 18.048], [6.738, 9.659, 20.472], [2.748, 6.149, 22.077], [7.37, 9.226, 16.488], [9.947, 6.181, 18.324], [8.807, 9.718, 15.308], [10.584, 0.896, 20.976], [1.09, 4.396, 12.801], [7.989, 9.65, 22.061], [0.382, 7.946, 18.816], [1.493, 9.65, 20.496], [2.315, 7.678, 14.9], [10.398, 9.665, 16.532], [2.748, 2.647, 22.076], [6.954, 0.205, 13.938], [10.581, 4.396, 20.979], [8.291, 4.786, 18.729], [7.989, 6.149, 22.063], [2.748, 9.649, 22.077], [9.465, 9.647, 20.68], [6.767, 3.071, 13.94], [1.852, 9.52, 13.128], [6.741, 2.648, 20.474], [7.536, 2.866, 18.568], [4.594, 0.257, 15.969], [7.919, 0.936, 18.629], [7.989, 2.646, 22.062], [3.896, 7.899, 22.493], [5.327, 4.401, 20.957], [6.178, 1.648, 15.27], [6.845, 6.336, 18.411], [1.493, 2.643, 20.494], [4.212, 2.65, 20.678], [1.098, 9.716, 18.117], [1.387, 2.653, 18.359], [1.904, 4.211, 14.706], [5.326, 7.903, 20.955], [5.328, 0.901, 20.956], [8.256, 7.729, 18.801], [1.452, 7.9, 22.454], [9.135, 4.396, 22.494], [8.539, 3.911, 16.163], [10.582, 7.899, 20.979], [6.26, 2.611, 17.087], [0.661, 2.454, 16.445], [3.653, 5.699, 16.087], [1.452, 0.9, 22.454], [9.138, 0.895, 22.495], [2.237, 0.844, 14.745], [9.466, 6.148, 20.684], [3.895, 4.4, 22.492], [6.415, 5.494, 16.437], [1.826, 2.271, 12.61], [4.512, 2.893, 15.324], [8.766, 6.434, 16.722], [1.161, 0.641, 13.183], [10.108, 0.639, 14.071], [3.003, 3.463, 17.511], [1.567, 2.03, 10.609], [2.997, 9.232, 17.092], [2.587, 2.593, 15.625], [5.257, 0.145, 18.496], [2.031, 5.973, 15.4], [4.475, 9.281, 13.512]]}, "run_times": ["melt and quench of 2 cells with the learned potential PET-MAD, 64 runs (156 atoms): 2,168 to 6,032 s each on 4 vCPUs (AMD EPYC, Intel Xeon).", "r²SCAN relaxation, 128 runs (156 atoms): 76 to 901 s each on 16 vCPUs (AMD EPYC, Intel Xeon).", "HSE06 single point, 4 runs (156 atoms): 387 to 695 s each on 16 vCPUs (AMD EPYC)."]}